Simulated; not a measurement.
{"formula": "YBiO2S", "space_group": "P3m1", "property": "band gap", "method": {"name": "HSE06, without phonons or spin–orbit coupling, but for the values that name the coupling", "program": "dft", "known_error": "In our tests on 56 compounds of Tl, Pb or Bi, HSE06 without spin–orbit coupling missed the measured gap by 0.5 eV on average, and was usually too wide."}, "notes": ["HSE06's band edges were sought on its k-mesh, at points where the ground state's bands lie at or near their edges, and where its own levels pointed to a narrower gap. So a place that symmetry doesn't fix is usually taken from those bands, and is only rough.", "The change that spin–orbit coupling makes to the gap is from HSE06 made self-consistent with it.", "In our tests on 16 gaps under 4 eV, HSE06 with the coupling was 0.2 eV narrower than measured on average, and it can be 1 eV narrower in an ionic crystal.", "Coordinates of k are in the reciprocal axes of the conventional cell."], "values": {"band_gap_eV": 3.32, "gap_type": "indirect", "valence_top_at": "A", "conduction_bottom_at": "near k = (0.21, 0, 0.14)", "least_direct_gap_eV": 3.76, "least_direct_gap_at": "A", "band_gap_with_spin_orbit_eV": 2.52, "least_direct_gap_with_spin_orbit_eV": 3.0}, "structure": {"cell": {"a": 3.868, "c": 6.74}, "sites": [["Y", "1a", 0, 0, 0], ["Bi", "1b", "1/3", "2/3", 0.4373], ["O", "1a", 0, 0, 0.3376], ["O", "1b", "1/3", "2/3", 0.0901], ["S", "1c", "2/3", "1/3", 0.733]], "relaxed_in": "r²SCAN", "starting_structure": "a calculated one from the Open Quantum Materials Database"}, "ground_state": {"method": "r²SCAN", "program": "dft", "energy_above_hull_meV_per_atom": 61, "band_gap_eV": 2.79, "band_gap_with_spin_orbit_eV": 2.04, "magnetic_order": "none"}, "run_times": {"this_property": ["HSE06 single point with band energies, 2 runs (5 atoms): 11 s (75 k-points, bands at 3 k-points) and 15 s (144 k-points, bands at 2 k-points) on 16 vCPUs (AMD EPYC).", "HSE06+SOC single point with band energies (5 atoms, 75 k-points, bands at 3 k-points): 53 s on 16 vCPUs (AMD EPYC).", "Together these used 21 vCPU-minutes."]}}